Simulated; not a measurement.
{"formula": "CaPd5P", "space_group": "P4/mmm", "property": "relaxed structure and formation energy", "method": {"name": "r²SCAN", "program": "dft", "known_error": "On alloys and other crystals with few anions or none in our tests, it missed measured formation enthalpies by 0.05 eV per atom and volumes by 1.5% on average. Its competing phases and elements may have used any of our builds. Put on one zero, their energies agreed within 0.13 meV per atom in nine of ten, but about one magnetic run in fifty ended in another state."}, "notes": ["A learned potential took the relaxation's first steps, and DFT finished it. No distortion of lower symmetry was looked for, except any that an order of spins or orbitals brings, so the crystal may be unstable against one.", "The hull is built from a list of measured and predicted phases of these elements, in the same method. Most of those were relaxed by a learned potential and then loosely by DFT, which in a few left the potential's cell as it was.", "In our tests the cohesive energies of 22 transition metals missed by 0.4 eV per atom on average, and a compound carries its elements' errors in proportion.", "The states at the Fermi level are averaged over about 0.1 eV.", "A label such as Pd1 counts that element's sites, in the structure's order.", "The formation energy is relative to fcc Ca, fcc Pd (ferromagnetic in r²SCAN, unlike the real metal; the moments lower that metal by about 10 meV per Pd atom) and black P (measured enthalpies usually start from red P or else from white P, which lies higher).", "Our list of phases has no other structure of this formula, so none was compared."], "values": {"formation_energy_eV_per_atom": -0.624, "energy_above_hull_meV_per_atom": 51, "cohesive_energy_eV_per_atom": 4.33, "band_gap_eV": 0.0, "states_at_fermi_level_per_eV_per_atom": 0.22, "unenhanced_sommerfeld_coefficient_mJ_per_K2_per_mol_of_atoms": 0.52, "density_g_per_cm3": 8.89, "volume_Å3_per_atom": 16.1, "magnetic_order": "none", "dimensions_of_bonding": 3, "is_polar": false, "nearest_neighbours_Å": {"Pd–P": 2.42, "Ca–Pd": 2.81}, "neighbours": {"Ca": "12 Pd (4 at 2.81 and 8 at 2.95 Å) [cuboctahedron]", "Pd1": "4 Ca at 2.81 Å and 8 Pd at 2.95 Å [cuboctahedron]", "Pd2": "2 P at 2.42 Å (110° apart), 7 Pd (1 at 2.78, 4 at 2.81 and 2 at 2.95 Å) and 2 Ca at 2.95 Å", "P": "8 Pd at 2.42 Å [PPd₈ cube]"}, "shortest_distances_of_other_pairs_Å": {"Ca–Ca": 3.97}, "lowest_mixture_of_other_formulas": [{"formula": "Ca2Pd6P", "space_group": "R-3m", "share_of_atoms": 0.557, "formation_energy_eV_per_atom": -0.799, "structure_is_by_analogy": true}, {"formula": "Ca2Pd21P6", "space_group": "Fm-3m", "share_of_atoms": 0.276, "formation_energy_eV_per_atom": -0.634, "structure_is_from": "Alexandria"}, {"formula": "Pd6P", "space_group": "P2_1/c", "share_of_atoms": 0.167, "formation_energy_eV_per_atom": -0.331, "structure_is_from": "the Materials Project"}], "energy_above_that_mixture_meV_per_atom": 51}, "structure": {"cell": {"a": 3.972, "c": 7.143}, "sites": [["Ca", "1a", 0, 0, 0], ["Pd", "1c", 0.5, 0.5, 0], ["Pd", "4i", 0, 0.5, 0.3054], ["P", "1d", 0.5, 0.5, 0.5]], "relaxed_in": "r²SCAN", "before_relaxation": {"source": "a guess, made by putting other elements into another crystal's structure, and relaxing or resizing it with learned potentials", "space_group": "P4/mmm", "cell": {"a": 3.99, "c": 7.114}, "sites": [["Ca", "1a", 0, 0, 0], ["Pd", "1c", 0.5, 0.5, 0], ["Pd", "4i", 0, 0.5, 0.305], ["P", "1d", 0.5, 0.5, 0.5]]}}, "notes_on_the_results": {"notes": ["The relaxed crystal is itself among the listed phases, one built by analogy with a form of MgPd₅P.", "No lower state came from starting with parallel spins."]}, "run_times": {"relaxation_and_ground_state": ["The learned potential PET-MAD, first guess at the structure, which DFT may not use (7 atoms): 12 s on 4 vCPUs (AMD EPYC).", "r²SCAN single point, 5 runs (7 atoms): from 7 s (294 k-points, light settings) to 15 s (810 k-points) on 4 vCPUs (AMD EPYC), summing to 54 s.", "r²SCAN relaxation (7 atoms, 384 k-points, 6 steps): 17 s on 4 vCPUs (AMD EPYC).", "r²SCAN single point with band energies (7 atoms, 384 k-points, bands at 175 k-points): 12 s on 4 vCPUs (AMD EPYC).", "Together these used 6.3 vCPU-minutes."]}}